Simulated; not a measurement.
{"formula": "NaCr3S5", "space_group": "C2/m", "property": "refractive index and optical absorption", "method": {"name": "r²SCAN by independent particles, moved to HSE06's gap, without excitons, local fields, phonons or spin–orbit coupling", "program": "dft", "known_error": "We have no test on magnets, and in our tests on 54 other crystals with direct gaps over 1.2 eV, it missed the refractive index measured below the gap by 3% on average."}, "notes": ["In a magnet one shift for all transitions is crude, and those within an ion's own shell, which colour many such crystals, are missing. Its magnetic order, with its orbitals, has less symmetry than the given structure, and so adds to any difference between polarisations. Domains, or warmth, would average that part out.", "HSE06 can open a false gap in a magnetic chalcogenide, pnictide or intermetallic compound of V, Cr, Fe, Co or Ni that is really a metal, or make a real gap far too wide: in one of our tests three times the measured one.", "The onsets share the error of HSE06's gap. In our tests on 44 magnetic insulators of 3d metals, HSE06 missed the measured gap, mostly an edge of absorption, by 0.7 eV on average, and was usually too wide.", "The remaining notes are on the crystal's structure and ground state.", "r²SCAN can choose the wrong magnetic order, or give one to a crystal that really has none."], "caution": "The crystal's structure or ground state is in some doubt; see the notes after the results.", "values": {"refractive_index_at_long_wavelengths": 2.78, "electronic_permittivity": 7.75, "refractive_index_at_589_nm": 3.2, "refractive_index_at_589_nm_by_polarisation": {"at 12° from a": 3.08, "at 22° from c": 3.17, "along b": 3.33}, "birefringence_at_long_wavelengths": 0.157, "birefringence_at_589_nm": 0.253, "abbe_number": null, "onset_of_direct_absorption_at_1_per_μm_eV": 2.39, "onset_above_band_gap_eV": 0.29, "onset_of_direct_absorption_at_10_per_μm_eV": 2.59, "direct_absorption_at_589_nm_per_μm": 0, "efficiency_of_an_ideal_solar_cell_0.5_μm_thick_by_direct_absorption_percent": 12.9}, "structure": {"cell": {"a": 19.073, "b": 3.499, "c": 12.123, "beta": 124.16}, "sites": [["Na", "4i", 0.2395, 0, 0.2983], ["Cr", "2a", 0, 0, 0], ["Cr", "2c", 0, 0, 0.5], ["Cr", "4i", 0.338, 0, 0.1127], ["Cr", "4i", 0.4779, 0, 0.72], ["S", "4i", 0.0715, 0, 0.8881], ["S", "4i", 0.1017, 0, 0.4339], ["S", "4i", 0.2433, 0, 0.8805], ["S", "4i", 0.4128, 0, 0.8403], ["S", "4i", 0.4251, 0, 0.3489]], "relaxed_in": "r²SCAN", "starting_structure": "a guess, made by putting other elements into another crystal's structure, and relaxing or resizing it with learned potentials"}, "ground_state": {"method": "r²SCAN", "program": "dft", "energy_above_hull_meV_per_atom": 18, "magnetic_order": "antiferromagnetic"}, "notes_on_the_results": {"notes": ["Every transition is moved up by 0.88 eV, which makes the least direct gap 2.32 eV, as in HSE06. The band gap in HSE06 is 2.10 eV, and without phonons nothing is absorbed between the two.", "The transition across r²SCAN's least direct gap is forbidden or nearly so: its Kane energy 2|p|²/m is under 0.01 eV. The first transition at that point whose mean Kane energy is 1 eV or more lies 0.96 eV higher.", "The polarisations' onsets lie close together: their spread, from where one reaches 1 per μm to where all do, is 0.05 eV.", "Up to 9 eV, the mean ε₂, smoothed by 0.1 eV, has peaks of 8.7 at 3.3 eV and 9.3 at 5.2 eV.", "The mean index rises by 0.7055 from 656 to 486 nm, for an Abbe number of 3.1, which doesn't count, since the crystal absorbs at or near those wavelengths.", "Sunlight (AM1.5G) offers 12.6 mA/cm² above the band gap of 2.10 eV, of which a film 500 nm thick on a mirror, with no reflection at its front, absorbs 7.9 by direct transitions. With only the radiative loss of a perfect absorber with that gap, a film's efficiency would be 12.9%.", "The remaining notes are on the crystal's structure and ground state.", "In its magnetic order, a distortion shifts atoms by up to 0.04 Å, which is averaged out in the structure that is given.", "Without a U, the gap in r²SCAN of a compound with moments on an open d shell can be several times too narrow."]}, "run_times": {"this_property": ["HSE06 single point with band energies (36 atoms, 12 k-points, bands at 5 k-points, spin-polarised): 3.6 min on 32 vCPUs (Intel Xeon).", "r²SCAN single point with independent-particle optics (36 atoms, 90 k-points, 45-point k-mesh for the optics, 353 bands, k·p interpolation between the k-points, spin-polarised): 5.4 min on 16 vCPUs (AMD EPYC).", "r²SCAN single point with independent-particle optics (36 atoms, 90 k-points, 1 k-point for the optics, 109 empty bands, spin-polarised): 6.4 min on 16 vCPUs (Intel Xeon).", "Together these used 5.1 vCPU-hours."]}}